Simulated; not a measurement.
{"formula": "Mg5ZnIn", "space_group": "P4/mmm", "property": "Bader charges", "method": {"name": "r²SCAN, with Bader's analysis of the density", "program": "our DFT code", "known_error": "In our tests on over 100 crystals, our DFT code's and VASP's mean charges of an element differed by 0.01 e in the median, and by about 0.3 e at most, in perchlorates, where our DFT code's match a calculation with all the electrons."}, "notes": ["Sites are numbered by element in the order of the structure's list, and are given only where an element's atoms differ by 0.05 e or more.", "A Bader charge is not an oxidation state: in a salt it's usually smaller, and in an alloy it also counts how the atoms share the space.", "Our own script averages the atoms' charges, and gives any maximum of the density on a bond between two like atoms of a non-metal or metalloid to those atoms.", "Electrons between the atoms, as in an electride, count as an atom's unless the density has a maximum there."], "values": {"mean_charges_e": {"Mg": 1.12, "Zn": -2.87, "In": -2.75}, "charges_of_unlike_sites_e": {"Mg1": 0.39, "Mg2": 1.31}, "mean_basin_volumes_Å3": {"Mg": 11.7, "Zn": 45.6, "In": 50.9}}, "structure": {"cell": {"a": 4.531, "c": 7.553}, "sites": [["Mg", "1a", 0, 0, 0], ["Mg", "4i", 0, 0.5, 0.2919], ["Zn", "1d", 0.5, 0.5, 0.5], ["In", "1c", 0.5, 0.5, 0]], "relaxed_in": "r²SCAN", "starting_structure": "a calculated one from the Alexandria database"}, "ground_state": {"method": "r²SCAN", "program": "our DFT code", "energy_above_hull_meV_per_atom": 67, "magnetic_order": "none"}, "run_times": {"this_property": ["Our DFT code, r²SCAN single point with Bader charges (7 atoms, 576 k-points): 23 s on 4 vCPUs (Intel Xeon)."]}}